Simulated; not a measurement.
{"formula": "La6SnGe", "space_group": "P4/mmm", "property": "magnetic ground state among collinear orders", "method": {"name": "r²SCAN", "program": "dft", "known_error": "On metals with no moment on V to Ni or in an f shell in our tests, it told rightly whether a magnet has a net moment or is an antiferromagnet in 4 of 7, gave moments to 7 of 18 that have no magnetic order, and made weak magnets' moments several times too large. Its competing phases and elements may have used any of our builds. Put on one zero, their energies agreed within 0.13 meV per atom in nine of ten, but about one magnetic run in fifty ended in another state."}, "notes": ["The moments are spins alone, and a site's is that within a sphere whose radius is about 0.4 of its atom's shortest bond.", "A label such as La1 counts that element's sites, in the structure's order.", "The values with spin–orbit coupling rest on a further run, with no atom moved and the spins started along c. All the others leave it out."], "caution": "Some of these results are doubtful; see the notes after them.", "values": {"magnetic_order": "ferromagnetic", "kind_of_order_is_decided_in_this_method": false, "net_moment_μB_per_formula_unit": 0.47, "magnetisation_T": 0.022, "site_moments_μB": {"La1": 0.06, "La2": 0.03, "La3": 0.05}, "spin_polarisation_at_fermi_level_percent": -3, "with_spin_orbit": {"sizes_of_spin_moments_μB": {"La": {"from": 0.07, "to": 0.19}}, "net_spin_moment_μB_per_formula_unit": 1.24}, "without_it_on_the_same_k_points": {"sizes_of_spin_moments_μB": {"La": {"from": 0.07, "to": 0.19}}, "net_spin_moment_μB_per_formula_unit": 1.22}, "list_of_orders": [{"order": "parallel spins (0.3 μB on La)", "energy_meV_per_magnetic_atom": -1.4}, {"order": "parallel spins", "energy_meV_per_magnetic_atom": -0.4}, {"order": "no moments", "energy_meV_per_magnetic_atom": 0}]}, "structure": {"cell": {"a": 4.964, "c": 9.946}, "sites": [["La", "1a", 0, 0, 0], ["La", "1b", 0, 0, 0.5], ["La", "4i", 0, 0.5, 0.2592], ["Sn", "1c", 0.5, 0.5, 0], ["Ge", "1d", 0.5, 0.5, 0.5]], "relaxed_in": "r²SCAN", "starting_structure": "a calculated one from the Alexandria database"}, "ground_state": {"method": "r²SCAN", "program": "dft", "energy_above_hull_meV_per_atom": 82}, "notes_on_the_results": {"notes": ["By their coarse meshes of k-points, the list's energies can be several meV off.", "The polarisation is averaged over about 0.1 eV, and is negative since it favours the minority spin.", "The magnetic order is undecided, since the lowest states are too close to rank with confidence. One of them has no moments, and the values are for another. DFT often gives a metal weak moments that the real one lacks, so this one's may not be real.", "This is the lowest state found from 11 collinear starts. The list's distances and energies, per La, are from rougher runs with fewer k-points, on the structure relaxed from parallel spins. With the full k-points, and relaxed only where that promised a gain, the best other state lies 0.1 meV per La higher.", "Its states at the Fermi level have no value with spin–orbit coupling, since the ground state and the further runs with it and without it don't all have the same net moment, which may or may not be the coupling's doing."]}}